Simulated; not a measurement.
{"formula": "Ba2Pd2Ga3", "space_group": "C2/m", "property": "surface energy and work function", "of": {"face": "(0 0 1)", "termination": "half a plane of Ga, with Pd at 1.36 Å beneath it as cut"}, "method": {"name": "r²SCAN on a slab", "program": "dft", "known_error": "In our r²SCAN tests, work functions were 0.2 eV too low on average and up to 0.7 (37 faces of 16 crystals), and five elements' mean surface energies within 21% of measurement; compounds' are untested."}, "notes": ["The surface stress is rough: in our test on one face of a metal, it went from 0.8 to 1.9 N/m with the mesh and the thickness.", "The cut leaves half of one plane on each side, and a face that ends in a whole plane can have very different values.", "The cut breaks 12.0 Ba–Ga (3.73 to 3.74 Å), 8.0 Ba–Ba (3.96 Å), 8.0 Ba–Pd (3.61 Å), 8.0 Pd–Ga (2.57 Å), 4.0 Ga–Ga (2.92 Å) and 4.0 Pd–Pd (2.98 Å) bonds per nm², for the two new faces together.", "The slab is bare and stoichiometric. A learned potential (PET-OMat) chose its cut and starting positions, from which r²SCAN relaxed it. A reconstruction may have been missed, and no other thickness was tried."], "values": {"surface_energy_J_per_m2": 0.67, "work_function_eV": 3.12, "tensile_surface_stress_averaged_over_directions_N_per_m": 0.2, "outer_atoms_move_out_from_slab_middle_A": {"Ga": -0.35}}, "structure": {"cell": {"a": 11.948, "b": 4.177, "c": 7.938, "beta": 122.38}, "sites": [["Ba", "4i", 0.3676, 0, 0.2454], ["Pd", "4i", 0.3763, 0, 0.7973], ["Ga", "2a", 0, 0, 0], ["Ga", "4i", 0.1602, 0, 0.4351]], "relaxed_in": "r²SCAN", "starting_structure": "a calculated one from the Alexandria database", "slab": {"atoms": 28, "thickness_A": 13.4, "surface_cell": {"a": 6.33, "b": 8.35, "gamma": 70.7}}}, "ground_state": {"method": "r²SCAN", "program": "dft", "energy_above_hull_meV_per_atom": 51, "magnetic_order": "none"}, "notes_on_the_results": {"notes": ["Another cut of this face gives 0.66 J/m²."]}, "run_times": {"this_property": ["The learned potential PET-OMat, first guess at the structure, which DFT may not use (7 atoms): 12 s on 4 vCPUs (AMD EPYC).", "The learned potential PET-OMat, screening and relaxations of candidate slabs, 3 runs (at most 112 atoms): from 30 s (1 face) to 2.8 min (14 faces) on 16 vCPUs, summing to 3.9 min.", "r²SCAN relaxation in a fixed cell, 5 runs (cell with vacuum): from 30 s (14 atoms, 81 k-points, 4 steps) to 2.3 min (42 atoms, 25 k-points, 6 steps) on 16 vCPUs (Intel Xeon), summing to 6.1 min.", "r²SCAN single point, 10 runs: from 24 s (7 atoms, 1,183 k-points) to 2.9 min (28 atoms, 63 k-points, cell with vacuum) on 16 vCPUs, summing to 12 min.", "Together these used 5.9 vCPU-hours.", "These runs were for 5 cuts of its faces together."]}}